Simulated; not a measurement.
{"series": "Core levels after adsorption of AlEt3 on the close-packed faces of bare metals", "what_changes": "the metal", "about": "These values are gathered from the members' own records, and the series may have further members that aren't given here. A pair of members is compared in the methods that have both. The methods disagree on it if two put it in opposite orders, each by more than any stated margin, and it's otherwise too close to tell if one is within that margin. Signs are counted likewise. A percentage is null where the mean size is within the margin. Agreement between methods doesn't show that they're right.", "quantities": [{"quantity": "Al 2p3/2 binding energy from the Fermi level, in eV", "methods_and_checks": ["Plane-wave PAW DFT in VASP 6.6.1, as the difference of total energies with and without a core hole, corrected on a surface for the hole's periodic images. Each functional takes the same structure, which r²SCAN+rVV10 in our DFT code relaxed, mostly from a learned potential's proposal. Each element's binding energies are tied to one measured line, so the functionals' agreement on their size shows little, and it's their changes between members that test them. The runs have a frozen core, and on our test molecules r²SCAN's 2p shifts of Al, Si, P and S were on average 6 to 7% larger than all-electron PySCF's, by up to 0.6 eV, and some metals' were off by as large a share or more. A small shift whose initial- and final-state parts nearly cancel can be off by a larger one. A member with unlike atoms of an element gives the sort that its note names. Unless the quantity names an element, that atom can be of another element from one member to the next, as the one that binds comes first. Outside metals each face has its own zero, its vacuum level, so a change of binding energy between faces includes that of their potentials, and spectra wouldn't show it as it stands. Members can differ in their site and coverage, and their own records have the known errors."], "members": [{"member": "bare Co(0001)", "note": "2p3/2 of Al in AlEt3, bonded to 2 C, and to 3 Co of the surface; its own record has a doubt; its sort is unchecked against measurements", "r²SCAN": 72.38, "RPBE": 72.4, "PBEsol": 72.34}, {"member": "bare Cu(111)", "note": "2p3/2 of Al in AlEt3, bonded to 3 C, and to 3 Cu of the surface; its sort is unchecked against measurements", "r²SCAN": 72.25, "RPBE": 72.31, "PBEsol": 72.24}, {"member": "bare Mo(110)", "note": "2p3/2 of Al in AlEt3, bonded to 3 C, and to 3 Mo of the surface; its sort is unchecked against measurements", "r²SCAN": 71.99, "RPBE": 72.04, "PBEsol": 71.98}, {"member": "bare Ru(0001)", "note": "2p3/2 of Al in AlEt3, bonded to 3 C, and to 3 Ru of the surface; its own record has a doubt; its sort is unchecked against measurements", "r²SCAN": 72.7, "RPBE": 72.73, "PBEsol": 72.66}, {"member": "bare W(110)", "note": "2p3/2 of Al in AlEt3, bonded to 3 C, and to 3 W of the surface; its sort is unchecked against measurements", "r²SCAN": 72.37, "RPBE": 72.42, "PBEsol": 72.36}, {"member": "bare Ir(111)", "note": "2p3/2 of Al in AlEt3, bonded to 2 C, and to 3 Ir of the surface; its own record has a doubt; its sort is unchecked against measurements", "r²SCAN": 72.83, "RPBE": 72.86, "PBEsol": 72.79}], "agreement": {"margin": 0.1, "all methods": {"on_each_member's_sign": {"agree": 6, "disagree": 0}, "on_each_pair's_order": {"agree": 13, "disagree": 0, "too_close_to_tell": 2}}, "RPBE against r²SCAN": {"on_each_member's_sign": {"agree": 6, "disagree": 0}, "on_each_pair's_order": {"agree": 13, "disagree": 0, "too_close_to_tell": 2}, "mean_difference": 0.04, "mean_absolute_difference_as_percent_of_the_mean_size": 0.1, "mean_absolute_difference_in_changes_between_members_as_percent_of_their_mean_size": 5.0}, "PBEsol against r²SCAN": {"on_each_member's_sign": {"agree": 6, "disagree": 0}, "on_each_pair's_order": {"agree": 13, "disagree": 0, "too_close_to_tell": 2}, "mean_difference": -0.025, "mean_absolute_difference_as_percent_of_the_mean_size": 0.0, "mean_absolute_difference_in_changes_between_members_as_percent_of_their_mean_size": 4.9}}}, {"quantity": "shift from free AlEt3's Al bonded to 3 C, in eV", "methods_and_checks": ["Plane-wave PAW DFT in VASP 6.6.1, as the difference of total energies with and without a core hole, corrected on a surface for the hole's periodic images. Each functional takes the same structure, which r²SCAN+rVV10 in our DFT code relaxed, mostly from a learned potential's proposal. Each element's binding energies are tied to one measured line, so the functionals' agreement on their size shows little, and it's their changes between members that test them. The runs have a frozen core, and on our test molecules r²SCAN's 2p shifts of Al, Si, P and S were on average 6 to 7% larger than all-electron PySCF's, by up to 0.6 eV, and some metals' were off by as large a share or more. A small shift whose initial- and final-state parts nearly cancel can be off by a larger one. A member with unlike atoms of an element gives the sort that its note names. Unless the quantity names an element, that atom can be of another element from one member to the next, as the one that binds comes first. Outside metals each face has its own zero, its vacuum level, so a change of binding energy between faces includes that of their potentials, and spectra wouldn't show it as it stands. Members can differ in their site and coverage, and their own records have the known errors."], "members": [{"member": "bare Co(0001)", "note": "2p3/2 of Al in AlEt3, bonded to 2 C, and to 3 Co of the surface; counted from free AlEt3's Al bonded to 3 C; its own record has a doubt; its sort is unchecked against measurements", "r²SCAN": -1.5, "RPBE": -1.66, "PBEsol": -1.44}, {"member": "bare Cu(111)", "note": "2p3/2 of Al in AlEt3, bonded to 3 C, and to 3 Cu of the surface; counted from free AlEt3's Al bonded to 3 C; its sort is unchecked against measurements", "r²SCAN": -1.81, "RPBE": -1.92, "PBEsol": -1.71}, {"member": "bare Mo(110)", "note": "2p3/2 of Al in AlEt3, bonded to 3 C, and to 3 Mo of the surface; counted from free AlEt3's Al bonded to 3 C; its sort is unchecked against measurements", "r²SCAN": -2.29, "RPBE": -2.36, "PBEsol": -2.16}, {"member": "bare Ru(0001)", "note": "2p3/2 of Al in AlEt3, bonded to 3 C, and to 3 Ru of the surface; counted from free AlEt3's Al bonded to 3 C; its own record has a doubt; its sort is unchecked against measurements", "r²SCAN": -1.16, "RPBE": -1.25, "PBEsol": -1.04}, {"member": "bare W(110)", "note": "2p3/2 of Al in AlEt3, bonded to 3 C, and to 3 W of the surface; counted from free AlEt3's Al bonded to 3 C; its sort is unchecked against measurements", "r²SCAN": -1.62, "RPBE": -1.74, "PBEsol": -1.6}, {"member": "bare Ir(111)", "note": "2p3/2 of Al in AlEt3, bonded to 2 C, and to 3 Ir of the surface; counted from free AlEt3's Al bonded to 3 C; its own record has a doubt; its sort is unchecked against measurements", "r²SCAN": -0.51, "RPBE": -0.63, "PBEsol": -0.44}], "agreement": {"margin": 0.1, "all methods": {"on_each_member's_sign": {"agree": 6, "disagree": 0}, "on_each_pair's_order": {"agree": 14, "disagree": 0, "too_close_to_tell": 1}}, "RPBE against r²SCAN": {"on_each_member's_sign": {"agree": 6, "disagree": 0}, "on_each_pair's_order": {"agree": 14, "disagree": 0, "too_close_to_tell": 1}, "mean_difference": -0.112, "mean_absolute_difference_as_percent_of_the_mean_size": 7.5, "mean_absolute_difference_in_changes_between_members_as_percent_of_their_mean_size": 5.0}, "PBEsol against r²SCAN": {"on_each_member's_sign": {"agree": 6, "disagree": 0}, "on_each_pair's_order": {"agree": 15, "disagree": 0}, "mean_difference": 0.0833, "mean_absolute_difference_as_percent_of_the_mean_size": 5.6, "mean_absolute_difference_in_changes_between_members_as_percent_of_their_mean_size": 6.9}}}, {"quantity": "C 1s binding energy from the Fermi level, in eV", "methods_and_checks": ["Plane-wave PAW DFT in VASP 6.6.1, as the difference of total energies with and without a core hole, corrected on a surface for the hole's periodic images. Each functional takes the same structure, which r²SCAN+rVV10 in our DFT code relaxed, mostly from a learned potential's proposal. Each element's binding energies are tied to one measured line, so the functionals' agreement on their size shows little, and it's their changes between members that test them. The runs have a frozen core, and on our test molecules r²SCAN's 2p shifts of Al, Si, P and S were on average 6 to 7% larger than all-electron PySCF's, by up to 0.6 eV, and some metals' were off by as large a share or more. A small shift whose initial- and final-state parts nearly cancel can be off by a larger one. A member with unlike atoms of an element gives the sort that its note names. Unless the quantity names an element, that atom can be of another element from one member to the next, as the one that binds comes first. Outside metals each face has its own zero, its vacuum level, so a change of binding energy between faces includes that of their potentials, and spectra wouldn't show it as it stands. Members can differ in their site and coverage, and their own records have the known errors."], "members": [{"member": "bare Co(0001)", "note": "1s of C in AlEt3, bonded to 2 H and C, and to 2 Co of the surface; its own record has a doubt; its sort is unchecked against measurements", "r²SCAN": 284.11, "RPBE": 284.19, "PBEsol": 284.28}, {"member": "bare Cu(111)", "note": "1s of C in AlEt3, bonded to 2 H, C and Al, and to Cu of the surface; its sort is unchecked against measurements", "r²SCAN": 283.61, "RPBE": 283.67, "PBEsol": 283.73}, {"member": "bare Mo(110)", "note": "1s of C in AlEt3, bonded to 2 H, C and Al, and to Mo of the surface; its sort is unchecked against measurements", "r²SCAN": 283.58, "RPBE": 283.62, "PBEsol": 283.68}, {"member": "bare Ru(0001)", "note": "1s of C in AlEt3, bonded to 2 H, C and Al, and to Ru of the surface; its own record has a doubt; its sort is unchecked against measurements", "r²SCAN": 284.0, "RPBE": 284.03, "PBEsol": 284.09}, {"member": "bare W(110)", "note": "1s of C in AlEt3, bonded to 2 H, C and Al, and to W of the surface; the mean of 2 at 283.52 and 1 at 284.18 in r²SCAN; its sort is unchecked against measurements", "r²SCAN": 283.74, "RPBE": 283.81, "PBEsol": 283.88}, {"member": "bare Ir(111)", "note": "1s of C in AlEt3, bonded to 2 H and C, and to Ir of the surface; its own record has a doubt; its sort is unchecked against measurements", "r²SCAN": 283.9, "RPBE": 283.97, "PBEsol": 284.03}], "agreement": {"margin": 0.1, "all methods": {"on_each_member's_sign": {"agree": 6, "disagree": 0}, "on_each_pair's_order": {"agree": 13, "disagree": 0, "too_close_to_tell": 2}}, "RPBE against r²SCAN": {"on_each_member's_sign": {"agree": 6, "disagree": 0}, "on_each_pair's_order": {"agree": 13, "disagree": 0, "too_close_to_tell": 2}, "mean_difference": 0.0583, "mean_absolute_difference_as_percent_of_the_mean_size": 0.0, "mean_absolute_difference_in_changes_between_members_as_percent_of_their_mean_size": 8.8}, "PBEsol against r²SCAN": {"on_each_member's_sign": {"agree": 6, "disagree": 0}, "on_each_pair's_order": {"agree": 13, "disagree": 0, "too_close_to_tell": 2}, "mean_difference": 0.125, "mean_absolute_difference_as_percent_of_the_mean_size": 0.0, "mean_absolute_difference_in_changes_between_members_as_percent_of_their_mean_size": 13.3}}}, {"quantity": "shift from free AlEt3's C bonded to 2 H, C and Al, in eV", "methods_and_checks": ["Plane-wave PAW DFT in VASP 6.6.1, as the difference of total energies with and without a core hole, corrected on a surface for the hole's periodic images. Each functional takes the same structure, which r²SCAN+rVV10 in our DFT code relaxed, mostly from a learned potential's proposal. Each element's binding energies are tied to one measured line, so the functionals' agreement on their size shows little, and it's their changes between members that test them. The runs have a frozen core, and on our test molecules r²SCAN's 2p shifts of Al, Si, P and S were on average 6 to 7% larger than all-electron PySCF's, by up to 0.6 eV, and some metals' were off by as large a share or more. A small shift whose initial- and final-state parts nearly cancel can be off by a larger one. A member with unlike atoms of an element gives the sort that its note names. Unless the quantity names an element, that atom can be of another element from one member to the next, as the one that binds comes first. Outside metals each face has its own zero, its vacuum level, so a change of binding energy between faces includes that of their potentials, and spectra wouldn't show it as it stands. Members can differ in their site and coverage, and their own records have the known errors."], "members": [{"member": "bare Co(0001)", "note": "1s of C in AlEt3, bonded to 2 H and C, and to 2 Co of the surface; counted from free AlEt3's C bonded to 2 H, C and Al; its own record has a doubt; its sort is unchecked against measurements", "r²SCAN": -0.24, "RPBE": -0.36, "PBEsol": -0.1}, {"member": "bare Cu(111)", "note": "1s of C in AlEt3, bonded to 2 H, C and Al, and to Cu of the surface; counted from free AlEt3's C bonded to 2 H, C and Al; its sort is unchecked against measurements", "r²SCAN": -0.89, "RPBE": -1.05, "PBEsol": -0.83}, {"member": "bare Mo(110)", "note": "1s of C in AlEt3, bonded to 2 H, C and Al, and to Mo of the surface; counted from free AlEt3's C bonded to 2 H, C and Al; its sort is unchecked against measurements", "r²SCAN": -1.15, "RPBE": -1.27, "PBEsol": -1.06}, {"member": "bare Ru(0001)", "note": "1s of C in AlEt3, bonded to 2 H, C and Al, and to Ru of the surface; counted from free AlEt3's C bonded to 2 H, C and Al; its own record has a doubt; its sort is unchecked against measurements", "r²SCAN": -0.32, "RPBE": -0.44, "PBEsol": -0.22}, {"member": "bare W(110)", "note": "1s of C in AlEt3, bonded to 2 H, C and Al, and to W of the surface; the mean of 2 at -0.92 and 1 at -0.26 in r²SCAN; counted from free AlEt3's C bonded to 2 H, C and Al; its sort is unchecked against measurements", "r²SCAN": -0.7, "RPBE": -0.84, "PBEsol": -0.68}, {"member": "bare Ir(111)", "note": "1s of C in AlEt3, bonded to 2 H and C, and to Ir of the surface; counted from free AlEt3's C bonded to 2 H, C and Al; its own record has a doubt; its sort is unchecked against measurements", "r²SCAN": 0.1, "RPBE": -0.01, "PBEsol": 0.19}], "agreement": {"margin": 0.1, "all methods": {"on_each_member's_sign": {"agree": 4, "disagree": 0, "too_close_to_tell": 2}, "on_each_pair's_order": {"agree": 14, "disagree": 0, "too_close_to_tell": 1}}, "RPBE against r²SCAN": {"on_each_member's_sign": {"agree": 5, "disagree": 0, "too_close_to_tell": 1}, "on_each_pair's_order": {"agree": 14, "disagree": 0, "too_close_to_tell": 1}, "mean_difference": -0.128, "mean_absolute_difference_as_percent_of_the_mean_size": 22.6, "mean_absolute_difference_in_changes_between_members_as_percent_of_their_mean_size": 3.6}, "PBEsol against r²SCAN": {"on_each_member's_sign": {"agree": 4, "disagree": 0, "too_close_to_tell": 2}, "on_each_pair's_order": {"agree": 14, "disagree": 0, "too_close_to_tell": 1}, "mean_difference": 0.0833, "mean_absolute_difference_as_percent_of_the_mean_size": 14.7, "mean_absolute_difference_in_changes_between_members_as_percent_of_their_mean_size": 8.4}}}, {"quantity": "shift from free AlEt3's C bonded to 3 H and C, in eV", "methods_and_checks": ["Plane-wave PAW DFT in VASP 6.6.1, as the difference of total energies with and without a core hole, corrected on a surface for the hole's periodic images. Each functional takes the same structure, which r²SCAN+rVV10 in our DFT code relaxed, mostly from a learned potential's proposal. Each element's binding energies are tied to one measured line, so the functionals' agreement on their size shows little, and it's their changes between members that test them. The runs have a frozen core, and on our test molecules r²SCAN's 2p shifts of Al, Si, P and S were on average 6 to 7% larger than all-electron PySCF's, by up to 0.6 eV, and some metals' were off by as large a share or more. A small shift whose initial- and final-state parts nearly cancel can be off by a larger one. A member with unlike atoms of an element gives the sort that its note names. Unless the quantity names an element, that atom can be of another element from one member to the next, as the one that binds comes first. Outside metals each face has its own zero, its vacuum level, so a change of binding energy between faces includes that of their potentials, and spectra wouldn't show it as it stands. Members can differ in their site and coverage, and their own records have the known errors."], "members": [{"member": "bare Co(0001)", "note": "1s of C in AlEt3, bonded to 3 H and C; only 1 of the 3 such atoms; counted from free AlEt3's C bonded to 3 H and C; its own record has a doubt; its sort is unchecked against measurements", "r²SCAN": -0.98, "RPBE": -1.17, "PBEsol": -0.96}, {"member": "bare Cu(111)", "note": "1s of C in AlEt3, bonded to 3 H and C; the mean of 2 at -1.36 and 1 at -1.22 in r²SCAN; counted from free AlEt3's C bonded to 3 H and C; its sort is unchecked against measurements", "r²SCAN": -1.31, "RPBE": -1.47, "PBEsol": -1.3}, {"member": "bare Mo(110)", "note": "1s of C in AlEt3, bonded to 3 H and C; counted from free AlEt3's C bonded to 3 H and C; its sort is unchecked against measurements", "r²SCAN": -1.11, "RPBE": -1.24, "PBEsol": -1.08}, {"member": "bare Ru(0001)", "note": "1s of C in AlEt3, bonded to 3 H and C; the mean of 1 at -0.90 and 2 at -0.95 in r²SCAN; counted from free AlEt3's C bonded to 3 H and C; its own record has a doubt; its sort is unchecked against measurements", "r²SCAN": -0.93, "RPBE": -1.05, "PBEsol": -0.88}, {"member": "bare W(110)", "note": "1s of C in AlEt3, bonded to 3 H and C; the mean of 2 at -0.80 and 1 at -0.79 in r²SCAN; counted from free AlEt3's C bonded to 3 H and C; its sort is unchecked against measurements", "r²SCAN": -0.8, "RPBE": -0.96, "PBEsol": -0.83}, {"member": "bare Ir(111)", "note": "1s of C in AlEt3, bonded to 3 H and C; only 2 of the 3 such atoms; the mean of 1 at -0.74 and 1 at -0.76 in r²SCAN; counted from free AlEt3's C bonded to 3 H and C; its own record has a doubt; its sort is unchecked against measurements", "r²SCAN": -0.75, "RPBE": -0.84, "PBEsol": -0.69}], "agreement": {"margin": 0.1, "all methods": {"on_each_member's_sign": {"agree": 6, "disagree": 0}, "on_each_pair's_order": {"agree": 11, "disagree": 0, "too_close_to_tell": 4}}, "RPBE against r²SCAN": {"on_each_member's_sign": {"agree": 6, "disagree": 0}, "on_each_pair's_order": {"agree": 11, "disagree": 0, "too_close_to_tell": 4}, "mean_difference": -0.142, "mean_absolute_difference_as_percent_of_the_mean_size": 14.5, "mean_absolute_difference_in_changes_between_members_as_percent_of_their_mean_size": 17.2}, "PBEsol against r²SCAN": {"on_each_member's_sign": {"agree": 6, "disagree": 0}, "on_each_pair's_order": {"agree": 12, "disagree": 0, "too_close_to_tell": 3}, "mean_difference": 0.0233, "mean_absolute_difference_as_percent_of_the_mean_size": 3.4, "mean_absolute_difference_in_changes_between_members_as_percent_of_their_mean_size": 15.3}}}, {"quantity": "shift from the substrate's own line, of a surface atom that the species has changed, in eV", "methods_and_checks": ["Plane-wave PAW DFT in VASP 6.6.1, as the difference of total energies with and without a core hole, corrected on a surface for the hole's periodic images. Each functional takes the same structure, which r²SCAN+rVV10 in our DFT code relaxed, mostly from a learned potential's proposal. Each element's binding energies are tied to one measured line, so the functionals' agreement on their size shows little, and it's their changes between members that test them. The runs have a frozen core, and on our test molecules r²SCAN's 2p shifts of Al, Si, P and S were on average 6 to 7% larger than all-electron PySCF's, by up to 0.6 eV, and some metals' were off by as large a share or more. A small shift whose initial- and final-state parts nearly cancel can be off by a larger one. A member with unlike atoms of an element gives the sort that its note names. Unless the quantity names an element, that atom can be of another element from one member to the next, as the one that binds comes first. Outside metals each face has its own zero, its vacuum level, so a change of binding energy between faces includes that of their potentials, and spectra wouldn't show it as it stands. Members can differ in their site and coverage, and their own records have the known errors."], "members": [{"member": "bare Co(0001)", "note": "2p3/2 of surface Co bonded to 9 Co, and to C and Al of the species; its own record has a doubt; its sort is unchecked against measurements", "r²SCAN": -0.01, "RPBE": 0.0, "PBEsol": -0.02}, {"member": "bare Cu(111)", "note": "2p3/2 of surface Cu bonded to 9 Cu, and to C and Al of the species; its sort is unchecked against measurements", "r²SCAN": -0.03, "RPBE": -0.03, "PBEsol": -0.02}, {"member": "bare Mo(110)", "note": "3d5/2 of surface Mo bonded to H and 10 Mo, and to C and Al of the species; its sort is unchecked against measurements", "r²SCAN": -0.11, "RPBE": -0.13, "PBEsol": -0.12}, {"member": "bare Ru(0001)", "note": "3d5/2 of surface Ru bonded to 9 Ru, and to C and Al of the species; its own record has a doubt; its sort is unchecked against measurements", "r²SCAN": -0.26, "RPBE": -0.25, "PBEsol": -0.24}, {"member": "bare W(110)", "note": "4f7/2 of surface W bonded to 10 W, and to C and Al of the species; its sort is unchecked against measurements", "r²SCAN": -0.28, "RPBE": -0.27, "PBEsol": -0.26}, {"member": "bare Ir(111)", "note": "4f7/2 of surface Ir bonded to 9 Ir, and to C and Al of the species; its own record has a doubt; its sort is unchecked against measurements", "r²SCAN": -0.23, "RPBE": -0.24, "PBEsol": -0.25}], "agreement": {"margin": 0.1, "all methods": {"on_each_member's_sign": {"agree": 4, "disagree": 0, "too_close_to_tell": 2}, "on_each_pair's_order": {"agree": 9, "disagree": 0, "too_close_to_tell": 6}}, "RPBE against r²SCAN": {"on_each_member's_sign": {"agree": 4, "disagree": 0, "too_close_to_tell": 2}, "on_each_pair's_order": {"agree": 9, "disagree": 0, "too_close_to_tell": 6}, "mean_difference": 0.0, "mean_absolute_difference_as_percent_of_the_mean_size": 6.5, "mean_absolute_difference_in_changes_between_members_as_percent_of_their_mean_size": 10.2}, "PBEsol against r²SCAN": {"on_each_member's_sign": {"agree": 4, "disagree": 0, "too_close_to_tell": 2}, "on_each_pair's_order": {"agree": 9, "disagree": 0, "too_close_to_tell": 6}, "mean_difference": 0.00167, "mean_absolute_difference_as_percent_of_the_mean_size": 9.8, "mean_absolute_difference_in_changes_between_members_as_percent_of_their_mean_size": 14.4}}}]}